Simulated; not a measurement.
{"formula": "Ag8SF6", "space_group": "R-3", "property": "infrared spectrum", "method": {"name": "r²SCAN, from the harmonic vibrations at Γ and the Born charges", "program": "dft", "known_error": "In our tests of r²SCAN on 200 measured infrared and Raman lines of 41 crystals, half of the frequencies were within 1.6% and nine in ten within 7%, soft ones worst, but no intensity was compared with a measurement."}, "notes": ["By symmetry, the optical modes are 7Ag + 7Eg, seen in Raman spectra alone; and 7Au + 7Eu, seen in infrared spectra alone.", "Only a few kinds of bond are examined in naming a mode's motion, so it may also stretch others.", "The lines are at their harmonic, transverse frequencies. Stability away from Γ wasn't calculated. Intensities are areas, averaged over directions and for a mole of the formula as it's written. A relative one has the largest as 100, and is null where symmetry forbids the line. Brackets give the direction of the field that is absorbed. Only the main shares of the kinetic energy are given.", "The remaining notes are on the crystal's structure and ground state.", "r²SCAN puts Cu's and Ag's filled d levels too high, so such a compound's gap is typically 1 to 2 eV too narrow, and can close."], "caution": "Some of these results are doubtful; see the notes after them.", "values": {"infrared_active_lines": 14, "strongest_line_cm-1": 344, "its_intensity_km_per_mol": 496, "total_intensity_km_per_mol": 2351, "highest_polar_longitudinal_frequency_cm-1": 375, "lines": [{"frequency_cm-1": 27, "symmetry": "Eu (⊥ c)", "relative_intensity": 1, "raman_active": false, "kinetic_energy": "Ag 87%"}, {"frequency_cm-1": 33, "symmetry": "Au (∥ c)", "relative_intensity": 0, "raman_active": false, "kinetic_energy": "Ag 78%, F 15%"}, {"frequency_cm-1": 44, "symmetry": "Eg", "relative_intensity": null, "raman_active": true, "kinetic_energy": "Ag 91%"}, {"frequency_cm-1": 52, "symmetry": "Ag", "relative_intensity": null, "raman_active": true, "kinetic_energy": "Ag 95%"}, {"frequency_cm-1": 62, "symmetry": "Au (∥ c)", "relative_intensity": 16, "raman_active": false, "kinetic_energy": "Ag 83%, F 16%"}, {"frequency_cm-1": 65, "symmetry": "Ag", "relative_intensity": null, "raman_active": true, "kinetic_energy": "Ag 94%"}, {"frequency_cm-1": 66, "symmetry": "Eu (⊥ c)", "relative_intensity": 1, "raman_active": false, "kinetic_energy": "Ag 88%"}, {"frequency_cm-1": 66, "symmetry": "Eg", "relative_intensity": null, "raman_active": true, "kinetic_energy": "Ag 88%"}, {"frequency_cm-1": 81, "symmetry": "Au (∥ c)", "relative_intensity": 7, "raman_active": false, "kinetic_energy": "Ag 81%, F 15%"}, {"frequency_cm-1": 94, "symmetry": "Eg", "relative_intensity": null, "raman_active": true, "kinetic_energy": "Ag 89%"}, {"frequency_cm-1": 106, "symmetry": "Ag", "relative_intensity": null, "raman_active": true, "kinetic_energy": "Ag 88%"}, {"frequency_cm-1": 118, "symmetry": "Eg", "relative_intensity": null, "raman_active": true, "kinetic_energy": "Ag 67%, F 33%"}, {"frequency_cm-1": 124, "symmetry": "Eu (⊥ c)", "relative_intensity": 20, "raman_active": false, "kinetic_energy": "Ag 73%, F 26%"}, {"frequency_cm-1": 128, "symmetry": "Ag", "relative_intensity": null, "raman_active": true, "kinetic_energy": "Ag 85%, F 15%"}, {"frequency_cm-1": 134, "symmetry": "Au (∥ c)", "relative_intensity": 24, "raman_active": false, "kinetic_energy": "F 52%, Ag 47%", "motion": "stretches Ag–F"}, {"frequency_cm-1": 134, "symmetry": "Eu (⊥ c)", "relative_intensity": 49, "raman_active": false, "kinetic_energy": "F 67%, Ag 31%", "motion": "stretches Ag–F"}, {"frequency_cm-1": 156, "symmetry": "Ag", "relative_intensity": null, "raman_active": true, "kinetic_energy": "F 86%", "motion": "stretches Ag–F"}, {"frequency_cm-1": 169, "symmetry": "Eg", "relative_intensity": null, "raman_active": true, "kinetic_energy": "F 61%, Ag 39%", "motion": "stretches Ag–F"}, {"frequency_cm-1": 215, "symmetry": "Eu (⊥ c)", "relative_intensity": 78, "raman_active": false, "kinetic_energy": "F 77%", "motion": "stretches Ag–F"}, {"frequency_cm-1": 222, "symmetry": "Au (∥ c)", "relative_intensity": 1, "raman_active": false, "kinetic_energy": "F 92%", "motion": "stretches Ag–F"}, {"frequency_cm-1": 230, "symmetry": "Eg", "relative_intensity": null, "raman_active": true, "kinetic_energy": "F 88%", "motion": "stretches Ag–F"}, {"frequency_cm-1": 240, "symmetry": "Ag", "relative_intensity": null, "raman_active": true, "kinetic_energy": "F 90%", "motion": "stretches Ag–F"}, {"frequency_cm-1": 270, "symmetry": "Eu (⊥ c)", "relative_intensity": 88, "raman_active": false, "kinetic_energy": "S 50%, F 46%"}, {"frequency_cm-1": 285, "symmetry": "Au (∥ c)", "relative_intensity": 0, "raman_active": false, "kinetic_energy": "S 69%, F 24%"}, {"frequency_cm-1": 325, "symmetry": "Ag", "relative_intensity": null, "raman_active": true, "kinetic_energy": "F 86%", "motion": "stretches Ag–F"}, {"frequency_cm-1": 330, "symmetry": "Eg", "relative_intensity": null, "raman_active": true, "kinetic_energy": "F 85%", "motion": "stretches Ag–F"}, {"frequency_cm-1": 344, "symmetry": "Eu (⊥ c)", "relative_intensity": 100, "raman_active": false, "kinetic_energy": "F 53%, S 27%, Ag 20%", "motion": "stretches Ag–F"}, {"frequency_cm-1": 353, "symmetry": "Au (∥ c)", "relative_intensity": 88, "raman_active": false, "kinetic_energy": "F 74%, Ag 15%", "motion": "stretches Ag–F"}]}, "structure": {"cell": {"a": 9.151, "c": 9.879}, "sites": [["Ag", "6c", 0, 0, 0.3502], ["Ag", "18f", 0.0204, 0.2249, 0.1441], ["S", "3a", 0, 0, 0], ["F", "18f", 0.0227, 0.2583, 0.6162]], "relaxed_in": "r²SCAN", "starting_structure": "a calculated one from the Alexandria database"}, "ground_state": {"method": "r²SCAN", "program": "dft", "energy_above_hull_meV_per_atom": 11, "magnetic_order": "none"}, "notes_on_the_results": {"notes": ["The second strongest line, at 353 cm⁻¹, is 88% as strong as the strongest, so a small error could make them change places.", "The Born charges, as means over directions and each element's atoms, are 1.15 for Ag, −0.85 for S and −1.39 for F. A line's dipole needn't follow from the mean Born charges, since their principal values run from 0.73 to 1.57 for Ag and from −1.93 to −0.88 for F."]}, "run_times": {"this_property": ["r²SCAN DFPT Γ-point phonons, permittivity and Born charges with their ground state (15 atoms, 160 k-points, further k-points of its own for the field's response): 5.8 min on 16 vCPUs (Intel Xeon)."]}}